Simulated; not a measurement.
{"formula": "Ga3AlN4", "space_group": "Cm", "property": "piezoelectric response", "method": {"name": "r²SCAN, from the Berry phases and stresses of strained cells, the Born charges and the vibrations at Γ, at 0 K", "program": "dft", "known_error": "In our tests of r²SCAN on three crystals like wurtzite, d₃₃ was 2 to 20% from the measured one, and a soft crystal's coefficients, or those whose electrons' and atoms' parts largely cancel, can be much further off."}, "notes": ["The coefficients are the independent ones of one domain, in Voigt's notation, with x along a and y in the plane of a and b. e is for a held strain, and d for a free crystal.", "The remaining notes are on the crystal's structure and ground state.", "The gap in r²SCAN is typically 20 to 30% too narrow, by our tests."], "structure": {"cell": {"a": 11.647, "b": 3.164, "c": 5.477, "beta": 118.05}, "sites": [["Ga", "2a", 0, 0, 0], ["Ga", "2a", 0.2487, 0, 0.5817], ["Ga", "2a", 0.498, 0, 0.4964], ["Al", "2a", 0.7482, 0, 0.0808], ["N", "2a", 0.1908, 0, 0.1837], ["N", "2a", 0.4379, 0, 0.7712], ["N", "2a", 0.6879, 0, 0.6937], ["N", "2a", 0.9332, 0, 0.2651]], "relaxed_in": "r²SCAN", "starting_structure": "an ordered model of a disordered alloy, made by putting other elements into a structure from the Materials Project or the Crystallography Open Database and relaxing it with the learned potential PET-OMat"}, "values": {"largest_longitudinal_e_C_per_m2": 0.88, "largest_longitudinal_d_pC_per_N": 2.9, "largest_shear_d_pC_per_N": 4.1, "size_of_hydrostatic_d_pC_per_N": 0.0, "largest_longitudinal_g_mV_m_per_N": 31.0, "largest_thickness_coupling_k2_percent": 2.1, "largest_shear_thickness_coupling_k2_percent": 2.6, "largest_clamped_film_e31f_C_per_m2": 0.68, "largest_harvesting_figure_GPa": 5.0, "e_C_per_m2": {"e11": 0.4, "e12": -0.4, "e13": -0.03, "e15": 0.57, "e24": -0.18, "e26": -0.26, "e31": 0.5, "e32": -0.24, "e33": -0.28, "e35": 0.1}, "d_pC_per_N": {"d11": 1.1, "d12": -1.3, "d13": 0.1, "d15": 4.0, "d24": -1.7, "d26": -2.5, "d31": 2.0, "d32": -0.8, "d33": -1.2, "d35": 0.1}, "elastic_constants_GPa": {"C11": 367, "C12": 106, "C13": 127, "C22": 375, "C23": 126, "C33": 350, "C44": 114, "C55": 131, "C66": 106, "C15": 27.0, "C25": -16.0, "C35": -13.6, "C46": -7.3}}, "ground_state": {"method": "r²SCAN", "program": "dft", "energy_above_hull_meV_per_atom": 4, "magnetic_order": "none"}, "notes_on_the_results": {"notes": ["The longitudinal e is largest in size along (x, y, z) = (0.88, 0.00, 0.47), at +0.88 C/m². Of that, −0.77 comes from the electrons with the atoms held, and +1.65 from the atoms' shifts, to which the vibration at 556 cm⁻¹ (78% N, 11% Ga and 10% Al, by kinetic energy) gives +1.32.", "A plate's most nearly longitudinal thickness vibration has a coupling k² of up to 2.1%, with the plate's normal along (x, y, z) = (0.88, 0.00, 0.47). Along it, the static permittivity with the cell held is 10.1, and the stiffness against stretching is 404 GPa. A shear thickness vibration's k² is up to 2.6%, with the normal along (x, y, z) = (0.61, 0.50, 0.61). Its motion is along (x, y, z) = (−0.59, 0.79, 0.13), with an e of 0.56 C/m² in size and a stiffness at zero field of 137 GPa. The static permittivity along that normal is 9.8.", "In a film that its substrate holds in the plane, the transverse coefficient e₃₁,f, which is the charge on its faces for a stretch in the plane, is up to 0.68 C/m² in size, with the film's normal along (x, y, z) = (0.88, 0.00, 0.48). With that normal, e₃₁,f is −0.68 C/m² for a stretch along (x, y, z) = (0.00, 1.00, 0.00), against −0.66 for one across that. Of the −0.68, +0.58 comes from the electrons with the atoms held, and −1.26 from the atoms' shifts, to which the vibration at 556 cm⁻¹ (78% N, 11% Ga and 10% Al, by kinetic energy) gives −1.06. The harvesting figure e₃₁,f²/ε is up to 5.0 GPa, with the normal along (x, y, z) = (0.88, 0.00, 0.48), where the film's relative permittivity is 10.3.", "In size, the largest longitudinal d is 2.9 pC/N, along (x, y, z) = (0.88, 0.00, 0.47). The largest voltage coefficient g of a plate with electrodes on its faces, which is d over the free crystal's permittivity, both along its normal, is 31.0 mV m/N, along (x, y, z) = (0.88, 0.00, 0.47). The largest shear coefficient of any cut is 4.1 pC/N in size, with the field along (x, y, z) = (0.65, 0.46, 0.61), and the shear in a plane that contains the field. The hydrostatic coefficient, which is the polarisation that an equal pressure on all sides gives, is 0.0 pC/N in size."]}, "run_times": {"this_property": ["r²SCAN DFPT Γ-point phonons, permittivity and Born charges with their ground state (8 atoms, 200 k-points, further k-points of its own for the field's response): 19 s on 16 vCPUs (AMD EPYC).", "r²SCAN single point with Berry-phase polarisation, 9 runs (8 atoms, 320 k-points): 13 to 41 s each on 4 vCPUs (AMD EPYC), summing to 4.6 min.", "Together these used 24 vCPU-minutes."]}}